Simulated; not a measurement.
{"formula": "C6H5O2N", "space_group": "P-1", "property": "orbital make-up of the electronic states", "method": {"name": "r²SCAN+rVV10, with Löwdin's projections of the states", "program": "our DFT code", "known_error": "In our tests on 61 crystals, our DFT code and VASP agreed within 0.05 eV on a centre and 1 point on a share nine times in ten, but another choice of orbitals often changes a share by 10 to 60% of itself, and typically moves a centre by 0.1 eV, or by 0.3 for an early metal's d and 0.7 for a metal's p."}, "notes": ["Our DFT code projects the states on free atoms' orbitals, made orthogonal by Löwdin's method, and our own script averages over energy, so counts and shares are approximate.", "A shell's centre is the mean energy of the middle 80% of its filled states, over all its element's atoms, and its marks are the means around their 10% and 90% points. Its count includes its share of the bonds, so a formally empty shell has one too.", "What a shell has below the lowest energy that is counted, as in the 2s bands of N, O and F, is left out, so its count can be short.", "Energies are from the valence-band top, and states are counted down to −12 eV. A shell may have gaps between its marks, so its centre is a mean and needn't be a level. Weight in a distant band can pull a mark far out, and the centre too.", "The shares of the highest filled and the lowest empty state are means over any states that are degenerate with them. Those within 0.3 eV can differ, since a flatter band nearby can outweigh that state.", "The rest of the states lies in shells that aren't named, such as most elements' outer s, or in no orbital, as between the atoms.", "The remaining notes are on the crystal's structure and ground state.", "In a crystal of molecules, the gap in r²SCAN+rVV10 was typically 35 to 45% narrower than by G₀W₀ in our tests."], "caution": "The crystal's structure or ground state is in some doubt; see the notes after the results.", "structure": {"cell": {"a": 6.25, "b": 6.965, "c": 7.431, "alpha": 103.75, "beta": 114.36, "gamma": 107.87}, "sites": [["C", "2i", 0.0341, 0.3047, 0.1374], ["C", "2i", 0.0557, 0.2946, 0.3275], ["C", "2i", 0.2477, 0.2431, 0.4531], ["C", "2i", 0.2825, 0.2335, 0.6622], ["C", "2i", 0.3725, 0.2118, 0.1883], ["C", "2i", 0.4091, 0.2007, 0.3819], ["H", "2i", 0.0736, 0.6732, 0.622], ["H", "2i", 0.1151, 0.659, 0.9669], ["H", "2i", 0.1592, 0.2765, 0.865], ["H", "2i", 0.4402, 0.8405, 0.5251], ["H", "2i", 0.4882, 0.1766, 0.1216], ["O", "2i", 0.127, 0.2884, 0.715], ["O", "2i", 0.442, 0.1786, 0.769], ["N", "2i", 0.1905, 0.2646, 0.0701]], "relaxed_in": "r²SCAN+rVV10", "starting_structure": "a measured one from the Crystallography Open Database"}, "values": {"filled_shells": {"C 2p": {"electrons_per_atom": 2.7, "centre_eV": -4.61, "lower_mark_eV": -9.6, "upper_mark_eV": -0.7}, "H 1s": {"electrons_per_atom": 0.7, "centre_eV": -5.58, "lower_mark_eV": -9.8, "upper_mark_eV": -2.6}, "O 2p": {"electrons_per_atom": 4.7, "centre_eV": -3.0, "lower_mark_eV": -7.3, "upper_mark_eV": -0.2}, "N 2p": {"electrons_per_atom": 3.6, "centre_eV": -3.86, "lower_mark_eV": -9.6, "upper_mark_eV": -0.7}}, "shares_within_0.3_eV_of_the_valence_band_top_percent": {"O 2p": 63, "C 2p": 30, "N 2p": 2, "H 1s": 1, "the rest": 3}, "shares_within_0.3_eV_of_the_conduction_band_bottom_percent": {"C 2p": 62, "N 2p": 20, "O 2p": 14, "the rest": 4}, "shares_of_the_highest_filled_state_percent": {"C 2p": 67, "O 2p": 31, "the rest": 1}, "shares_of_the_lowest_empty_state_percent": {"C 2p": 61, "N 2p": 18, "O 2p": 15, "the rest": 5}}, "ground_state": {"method": "r²SCAN+rVV10", "program": "our DFT code", "energy_above_hull_meV_per_atom": 211, "magnetic_order": "none"}, "notes_on_the_results": {"notes": ["The remaining notes are on the crystal's structure and ground state.", "Its volume ends 8% smaller than in the measured structure from which it began. The calculation leaves out thermal and zero-point expansion.", "Learned potentials relaxed some other structures of this formula and put them higher, and DFT didn't calculate them, so one may still be lower."]}, "run_times": {"this_property": ["Our DFT code, r²SCAN+rVV10 single point with density of states (28 atoms, 100 k-points, 900-point k-mesh for the density of states): 57 s on 16 vCPUs (AMD EPYC)."]}}